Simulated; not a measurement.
{"formula": "C4H4O6Pb", "space_group": "P2_12_12_1", "property": "relaxed structure and formation energy", "method": {"name": "r²SCAN+rVV10", "program": "dft", "known_error": "On molecular and organic crystals with hydrogen in our tests, none with a Hubbard U, it put 14 formation energies 0.1 eV per atom below their measured enthalpies, and made volumes 5% too small, on average. Its competing phases and elements may have used any of our builds. Put on one zero, their energies agreed within 0.13 meV per atom in nine of ten, but about one magnetic run in fifty ended in another state."}, "notes": ["The values with spin–orbit coupling rest on a further run, with no atom moved. All the others leave it out. In our tests on four compounds of Pb, formation energies lay 0.12 eV per atom below measured enthalpies on average without the coupling, and 0.03 below with it.", "The hull is built from a list of measured and predicted phases of these elements, in the same method. Most of those were relaxed by a learned potential and then loosely by DFT, which in a few left the potential's cell as it was.", "Without spin–orbit coupling, which lowers free atoms of Tl, Pb, Bi and Po, the cohesive energy is too high.", "The formation energy leaves out zero-point energy, which matters with so much hydrogen.", "An organic compound can lie far above the hull and still keep, since its bonds change only over high barriers.", "The groups are judged by their atoms' distances, and leave out bonds to metals.", "A label such as H1 counts that element's sites, in the structure's order.", "The formation energy is relative to fcc Pb, H₂ molecules, graphite and O₂ molecules.", "Our list of phases has no other structure of this formula, so none was compared.", "The gap in r²SCAN+rVV10 is typically 20 to 30% too narrow, by our tests.", "With spin–orbit coupling a gap in r²SCAN+rVV10 is usually too narrow, so it needn't be nearer the real one than the gap without."], "caution": "Some of these results are doubtful; see the notes after them.", "values": {"formation_energy_eV_per_atom": -0.943, "energy_above_hull_meV_per_atom": 133, "cohesive_energy_eV_per_atom": 4.97, "band_gap_eV": 4.3, "gap_is_direct": false, "least_direct_gap_eV": 4.4, "density_g_per_cm3": 4.13, "volume_Å3_per_atom": 9.53, "magnetic_order": "none", "formation_energy_with_spin_orbit_eV_per_atom": -0.919, "band_gap_with_spin_orbit_eV": 3.97, "least_direct_gap_with_spin_orbit_eV": 4.05, "covalent_groups_of_non_metals_per_formula_unit": {"C4H4O6": 1}, "dimensions_of_bonding": 3, "is_polar": false, "nearest_neighbours_Å": {"H–O": 1.0, "H–C": 1.1, "C–O": 1.25, "Pb–O": 2.51}, "neighbours": {"Pb": "8 O at 2.51 to 2.92 Å [1 more O at 3.07 Å]", "H1 and H4": "1 C at 1.10 Å", "H2 and H3": "1 O at 1.00 to 1.01 Å, facing 1 O at 1.60 to 1.61 Å (O–H···O 167 to 171°)", "C1 and C2": "1 H at 1.10 Å, 1 O at 1.41 to 1.42 Å and 2 C at 1.52 to 1.54 Å", "C3 and C4": "2 O at 1.25 to 1.27 Å (125 to 126° apart) and 1 C at 1.52 to 1.54 Å", "O1": "1 H at 1.01 Å, 1 C at 1.42 Å and 2 Pb at 2.67 and 2.73 Å", "O2": "1 H at 1.00 Å, 1 C at 1.41 Å and 1 Pb at 2.58 Å (C–O–Pb 122°)", "O3 and O6": "1 C at 1.26 to 1.27 Å and 1 Pb at 2.59 to 2.87 Å (C–O–Pb 108 to 124°)", "O4": "1 C at 1.25 Å and 2 Pb at 2.51 and 2.92 Å", "O5": "1 C at 1.25 Å and 1 Pb at 2.51 Å (C–O–Pb 127°)"}, "lowest_mixture_of_other_formulas": [{"formula": "H2O", "space_group": "R-3", "share_of_atoms": 0.4, "formation_energy_eV_per_atom": -1.067, "structure_is_from": "the Materials Project"}, {"formula": "PbCO3", "space_group": "Pnma", "share_of_atoms": 0.333, "formation_energy_eV_per_atom": -1.531, "structure_is_from": "the Materials Project"}, {"formula": "C", "share_of_atoms": 0.167}, {"formula": "CO2", "space_group": "Pa-3", "share_of_atoms": 0.1, "formation_energy_eV_per_atom": -1.384, "structure_is_from": "the Materials Project"}], "energy_above_that_mixture_meV_per_atom": 133}, "measured": ["Measured at an unlisted temperature: a = 7.989 Å, b = 8.343 Å and c = 8.841 Å (Weil, Acta Crystallographica E, 2015; COD 2240326). The relaxed volume is 3.0% smaller. In the measured cell, the relaxed fractional coordinates put every atom but H within 0.06 Å of its measured place, and every H within 0.72 Å. A measured place of H is often rough, above all where it was found with X-rays, which hardly see H and put it too near the atom that it is bonded to.", "Measured: volume 9.82 Å³/atom (296 K, diffraction).", "Measured: volume 9.85 Å³/atom (295 K, diffraction)."], "structure": {"cell": {"a": 8.028, "b": 8.181, "c": 8.707}, "sites": [["Pb", "4a", 0.0929, 0.202, 0.2542], ["H", "4a", 0.0306, 0.6012, 0.7171], ["H", "4a", 0.0112, 0.8422, 0.8416], ["H", "4a", 0.1216, 0.8701, 0.464], ["H", "4a", 0.1261, 0.6145, 0.9765], ["C", "4a", 0.0388, 0.0279, 0.6992], ["C", "4a", 0.0707, 0.4975, 0.9428], ["C", "4a", 0.1856, 0.1294, 0.6383], ["C", "4a", 0.2193, 0.3858, 0.9151], ["O", "4a", 0.0277, 0.9439, 0.4318], ["O", "4a", 0.0976, 0.8832, 0.7679], ["O", "4a", 0.1476, 0.2628, 0.5745], ["O", "4a", 0.1695, 0.9266, 0.1472], ["O", "4a", 0.1704, 0.561, 0.3262], ["O", "4a", 0.2236, 0.2507, 0.9859]], "relaxed_in": "r²SCAN+rVV10", "before_relaxation": {"source": "a measured one from the Crystallography Open Database", "space_group": "P2_12_12_1", "cell": {"a": 7.989, "b": 8.343, "c": 8.841}, "sites": [["Pb", "4a", 0.0924, 0.1959, 0.2513], ["H", "4a", 0.0264, 0.5899, 0.7329], ["H", "4a", 0.026, 0.807, 0.769], ["H", "4a", 0.106, 0.883, 0.462], ["H", "4a", 0.1186, 0.6003, 0.9763], ["C", "4a", 0.037, 0.0265, 0.6934], ["C", "4a", 0.0722, 0.4962, 0.9466], ["C", "4a", 0.1865, 0.1251, 0.6362], ["C", "4a", 0.2206, 0.3858, 0.9186], ["O", "4a", 0.028, 0.9431, 0.4305], ["O", "4a", 0.0936, 0.8841, 0.7626], ["O", "4a", 0.1499, 0.2566, 0.5742], ["O", "4a", 0.1694, 0.9309, 0.1473], ["O", "4a", 0.1712, 0.5632, 0.3285], ["O", "4a", 0.2246, 0.2532, 0.9888]]}}, "notes_on_the_results": {"notes": ["DFT reaches this structure both by itself and after a learned potential has taken the relaxation's first steps. No distortion of lower symmetry was looked for, except any that an order of spins or orbitals brings, so the crystal may be unstable against one.", "Through its 8 O, Pb shares edges with 2 Pb. That count leaves out C.", "The relaxed crystal is itself among the listed phases, and the Materials Project or the COD lists a sample in its space group.", "No moments survive from a start with parallel spins.", "The band gap is indirect, from the zone-boundary point k = (0.5, 0, 0) to Γ. The least direct gap lies at Γ. Here k is in the reciprocal axes of the conventional cell.", "Its band edges weren't searched for again with spin–orbit coupling, so its gap with that may be too wide."]}, "run_times": {"relaxation_and_ground_state": ["The learned potential PET-MAD, first guess at the structure, which DFT may not use (60 atoms): 24 s on 4 vCPUs (AMD EPYC).", "r²SCAN+rVV10 single point, 3 runs (60 atoms, 3×3×3 k-mesh): from 11 s to 26 s (spin-polarised) on 16 vCPUs (AMD EPYC), summing to 59 s.", "r²SCAN+rVV10 relaxation, 3 runs (60 atoms): from 33 s (96 k-points, 2 steps) to 50 s (3×3×3 k-mesh, 12 steps) on 16 vCPUs (AMD EPYC), summing to 2.1 min.", "r²SCAN+rVV10 single point with band energies, 2 runs (60 atoms, 3×3×3 k-mesh): 14 s (bands at 8 k-points) and 31 s (bands at 42 k-points) on 16 vCPUs (AMD EPYC).", "r²SCAN+rVV10+SOC single point with band energies (60 atoms, 3×3×3 k-mesh, bands at 14 k-points): 57 s on 16 vCPUs (AMD EPYC).", "Together these used 78 vCPU-minutes."]}}